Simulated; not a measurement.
{"formula": "Fe6CoRu", "space_group": "R-3m", "property": "relaxed structure and formation energy", "method": {"name": "r²SCAN", "program": "dft", "known_error": "On magnetic metals in our tests, it missed measured formation enthalpies by 0.08 eV per atom and volumes by 2% on average. Its competing phases and elements may have used any of our builds. Put on one zero, their energies agreed within 0.13 meV per atom in nine of ten, but about one magnetic run in fifty ended in another state."}, "notes": ["A learned potential took the relaxation's first steps, and DFT finished it. No distortion of lower symmetry was looked for, except any that an order of spins or orbitals brings, so the crystal may be unstable against one.", "The hull is built from a list of measured and predicted phases of these elements, in the same method. Most of those were relaxed by a learned potential and then loosely by DFT, which in a few left the potential's cell as it was.", "In our tests the cohesive energies of 22 transition metals missed by 0.4 eV per atom on average, and a compound carries its elements' errors in proportion.", "The states at the Fermi level are averaged over about 0.1 eV.", "A label such as Fe1 counts that element's sites, in the structure's order.", "Our list of phases has no other structure of this formula, so none was compared.", "r²SCAN puts the magnetic metals Cr, Fe and Co too low in energy beside many of their compounds, so one that has been made can seem unstable, most of all where that element is among its competing phases. In our tests, the formation energies of CoSb, Co₂P, Zr₂Co, HfCo₂, FeGe, FeSi and Cr₃Si lay about 0.1 to 0.2 eV per atom above measured ones, but those of Pt's alloys with Cr or Fe (CrPt₃, FePt, FePt₃ and Fe₃Pt) lay about as far below.", "The calculation leaves out spin–orbit coupling, which is strong on Ru, and can change or remove the moments, and with them the order and any gap.", "r²SCAN can give a metal moments that are too large, or that the real one lacks, and can choose the wrong order."], "values": {"formation_energy_eV_per_atom": -0.034, "energy_above_hull_meV_per_atom": 34, "cohesive_energy_eV_per_atom": 4.91, "band_gap_eV": 0.0, "states_at_fermi_level_per_eV_per_atom": 0.48, "unenhanced_sommerfeld_coefficient_mJ_per_K2_per_mol_of_atoms": 1.12, "density_g_per_cm3": 8.56, "volume_Å3_per_atom": 12.0, "magnetic_order": "ferromagnetic", "kind_of_order_is_decided_in_this_method": true, "net_moment_μB_per_formula_unit": 19.07, "dimensions_of_bonding": 3, "is_polar": false, "nearest_neighbours_Å": {"Fe–Co": 2.44, "Fe–Fe": 2.44, "Fe–Ru": 2.52}, "neighbours": {"Fe1": "1 Co at 2.44 Å, 10 Fe (4 at 2.49 to 2.54 and 6 at 2.88 to 2.94 Å) and 3 Ru at 2.52 Å", "Fe2": "8 Fe at 2.44 to 2.54 Å, 3 Ru at 2.88 Å and 3 Co at 2.89 Å", "Fe3": "10 Fe (4 at 2.44 to 2.52 and 6 at 2.83 to 2.88 Å), 3 Co at 2.49 Å and 1 Ru at 2.53 Å", "Co": "14 Fe (2 at 2.44, 6 at 2.49 and 6 at 2.89 Å)", "Ru": "14 Fe (6 at 2.52, 2 at 2.53 and 6 at 2.88 Å)"}, "lowest_mixture_of_other_formulas": [{"formula": "Fe4Co", "space_group": "I4/mmm", "share_of_atoms": 0.625, "formation_energy_eV_per_atom": -0.109, "structure_is_from": "Alexandria"}, {"formula": "Fe", "share_of_atoms": 0.25}, {"formula": "Ru", "share_of_atoms": 0.125}], "energy_above_that_mixture_meV_per_atom": 34}, "structure": {"cell": {"a": 4.088, "c": 19.902}, "sites": [["Fe", "6c", 0, 0, 0.1225], ["Fe", "6c", 0, 0, 0.2499], ["Fe", "6c", 0, 0, 0.3727], ["Co", "3a", 0, 0, 0], ["Ru", "3b", 0, 0, 0.5]], "relaxed_in": "r²SCAN", "before_relaxation": {"source": "a calculated one from the Alexandria database", "space_group": "R-3m", "cell": {"a": 4.083, "c": 19.98}, "sites": [["Fe", "6c", 0, 0, 0.1224], ["Fe", "6c", 0, 0, 0.2501], ["Fe", "6c", 0, 0, 0.3729], ["Co", "3a", 0, 0, 0], ["Ru", "3b", 0, 0, 0.5]]}}, "notes_on_the_results": {"notes": ["The formation energy is relative to ferromagnetic bcc Fe, ferromagnetic fcc Co (lower in r²SCAN than its usual form) and hcp Ru."]}, "run_times": {"relaxation_and_ground_state": ["The learned potential PET-OMat, first guess at the structure, which DFT may not use (8 atoms): 8 s on 4 vCPUs (AMD EPYC).", "r²SCAN single point, 24 runs: from 6 s (8 atoms, 108 k-points, spin-polarised) to 26 s (16 atoms, 196 k-points, spin-polarised, light settings) on 4 vCPUs (AMD EPYC), summing to 6.0 min.", "r²SCAN single point, 18 runs (spin-polarised): from 10 s (16 atoms, 196 k-points, light settings) to 30 s (32 atoms, 108 k-points, light settings) on 16 vCPUs (AMD EPYC), summing to 4.5 min.", "r²SCAN relaxation, 4 runs (spin-polarised): from 11 s (8 atoms, 500 k-points, 6 steps) to 85 s (16 atoms, 224 k-points, 13 steps) on 16 vCPUs (AMD EPYC), summing to 2.3 min.", "r²SCAN single point with band energies (8 atoms, 864 k-points, bands at 213 k-points, spin-polarised): 18 s on 16 vCPUs (AMD EPYC).", "Together these used 2.3 vCPU-hours."]}}